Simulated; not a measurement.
{"formula": "La5Ga", "space_group": "C2/m", "property": "magnetic moments under pressure", "method": {"name": "r²SCAN, from cells of slightly less and more volume with the shape and atoms relaxed, at 0 K", "program": "dft", "known_error": "In our tests of r²SCAN on three strongly magnetic metals, the net moment's fall with pressure was within 12% of the measured one in two of them, but three times too small in YFe₂, and in 29 crystals whose d ln m/d ln V was 1 or more, another meta-GGA found no magnetic order in half, and typically differed by a factor of two in the rest."}, "caution": "Some of these results are doubtful; see the notes after them.", "values": {"log_moment_slope_with_log_volume": 6.85, "hydrostatic_bulk_modulus_GPa": 26.8}, "structure": {"cell": {"a": 12.78, "b": 3.91, "c": 8.962, "beta": 112.44}, "sites": [["La", "2a", 0, 0, 0], ["La", "4i", 0.3394, 0, 0.2103], ["La", "4i", 0.3602, 0, 0.6385], ["Ga", "2c", 0, 0, 0.5]], "relaxed_in": "r²SCAN", "starting_structure": "a calculated one from the Alexandria database"}, "ground_state": {"method": "r²SCAN", "program": "dft", "energy_above_hull_meV_per_atom": 58, "magnetic_order": "ferromagnetic", "kind_of_order_is_decided_in_this_method": false}, "notes_on_the_results": {"notes": ["Those differ slightly, which adds to the error of any difference between the runs, and can by itself fail a check.", "With 2% less and more volume (steps of 0.02 in ln V), and the shape and atoms relaxed, in the same magnetic order, the pressure changes by +0.54 and −0.53 GPa, which is a bulk modulus of 26.8 GPa. Each 1% of volume changes a by 0.46%, b by 0.27% and c by 0.29%, and the angles too.", "The integral of the spin density's size, which is 0.21 μB per atom, changes by −14.76% when squeezed and by +12.65% when stretched, so d ln m/d ln V is 6.85. The net moment changes by −0.044 and +0.042 μB per formula unit.", "The remaining notes are on the crystal's structure and ground state.", "Another structure of this formula, one from Alexandria in space group Cm, lies 8 meV per atom below the crystal.", "The magnetic order is undecided, since the lowest states are too close to rank with confidence. DFT often gives a metal weak moments that the real one lacks, so this one's may not be real."]}, "run_times": {"this_property": ["r²SCAN relaxation in a fixed cell, 7 runs (6 atoms, 441 k-points, spin-polarised): from 56 s (2 steps) to 6.5 min (5 steps) on 16 vCPUs (AMD EPYC), summing to 19 min.", "r²SCAN relaxation in a fixed cell, 2 runs (6 atoms, 441 k-points, spin-polarised, 2 steps): 1.8 to 2.5 min each on 16 vCPUs (AMD EPYC).", "Together these used 6.3 vCPU-hours."]}}